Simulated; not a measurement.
{"formula": "Rh5Zn6Ga", "space_group": "Immm", "property": "Bader charges", "method": {"name": "r²SCAN, with Bader's analysis of the density", "program": "our DFT code", "known_error": "In our tests on over 100 crystals, our DFT code's and VASP's mean charges of an element differed by 0.01 e in the median, and by about 0.3 e at most, in perchlorates, where our DFT code's match a calculation with all the electrons."}, "notes": ["A Bader charge is not an oxidation state: in a salt it's usually smaller, and in an alloy it also counts how the atoms share the space.", "Our own script averages the atoms' charges, and gives any maximum of the density on a bond between two like atoms of a non-metal or metalloid to those atoms.", "Electrons between the atoms, as in an electride, count as an atom's unless the density has a maximum there."], "values": {"mean_charges_e": {"Rh": -0.56, "Zn": 0.41, "Ga": 0.32}, "mean_basin_volumes_Å3": {"Rh": 16.7, "Zn": 10.9, "Ga": 13.6}}, "structure": {"cell": {"a": 4.151, "b": 6.3, "c": 12.401}, "sites": [["Rh", "2a", 0, 0, 0], ["Rh", "4i", 0, 0, 0.3534], ["Rh", "4j", 0.5, 0, 0.1717], ["Zn", "4h", 0, 0.2774, 0.5], ["Zn", "8l", 0, 0.2362, 0.1735], ["Ga", "2d", 0.5, 0, 0.5]], "relaxed_in": "r²SCAN", "starting_structure": "a calculated one from the Alexandria database"}, "ground_state": {"method": "r²SCAN", "program": "our DFT code", "energy_above_hull_meV_per_atom": 73, "magnetic_order": "none"}, "run_times": {"this_property": ["Our DFT code, r²SCAN single point with Bader charges (12 atoms, 540 k-points): 44 s on 4 vCPUs (AMD EPYC)."]}}